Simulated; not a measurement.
{"material": "amorphous Si₆₇Zn₂₇Sr₆ oxide", "family": "silicate glasses and oxynitrides", "design": {"base": "Si", "second": "Zn", "second_percent": 27, "third": "Sr", "third_percent": 6, "fourth": null, "fourth_percent": 0, "nitrogen": 0}, "nominal_atomic_percent": {"O": 62.55, "Si": 25.09, "Sr": 2.25, "Zn": 10.11}, "method": "The learned potential PET-MAD-S 1.6 cooled 6 melts of about 99 atoms (starting temperature 3600 to 4300 K) at 79 to 96 K/ps, with its pressure corrected to DFT's, to 45% of their starting temperature, and then to 300 K in a few ps. r²SCAN+rVV10 then relaxed each glass's atoms and volume at 0 K. Springs kept the hot anions from pairing. So fast a quench leaves more disorder than a real glass has, and the composition may really crystallise or unmix. VASP then calculated the cells in r²SCAN+rVV10 at one k-point, without spin. A cell counts as relaxed if no force is over 0.15 eV/Å. A learned potential proposes how the ions follow a strain or a field, and directions in which it slides are pinned. That can leave one cell's modulus a fifth too high. The moduli are Voigt's averages, an upper bound. Neighbours are counted within 1.32 times the cation's usual distance to its three nearest anions, and their means are over the cations. The mean bond length averages each kind of bond's median. The formation energy is from the elements' crystals and molecules, whose runs had their own cutoff and k-meshes, with no correction. The electrons' responses are plain r²SCAN's. The spectrum is of independent electrons on a finer mesh, with the empty bands raised by HSE06's shift. Tauc's line is fitted where α is 30,000 to 200,000 per cm, and no gap is given where it ends well below the cells' lowest transitions. The index is at 633 nm, from ε∞ in a finite field, with that spectrum's dispersion.", "check_against_measurements": {"summary": "Against measurements on dense films and bulk glasses of oxides and oxynitrides, this method's mean error, and its root-mean-square error in a change, were: density 1% low and 5% (45 cases); Young's modulus 18% low and 21% (29 cases); index 1% high and 3% (34 cases); dielectric constant κ 3% low and 37% (76 cases); Tauc gap 13% low and 23% (31 cases, and 1 with no value). Over amorphous materials of all sorts, they were 1% high and 2% for 50 bond lengths, and 1% high and 13% for 53 coordination numbers. No formation energy or thermal conductivity was compared.", "properties": {"density": {"bar": "met", "least_change_taken_as_resolved": "12%"}, "Young's modulus": {"bar": "missed, with an error in a change of 21% (23% among films), against a bar of 11% and 64% for predicting no change", "least_change_taken_as_resolved": "26%"}, "refractive index": {"bar": "missed, with an error in a change of 4.1% among films, against a bar of 3.5% and 19% for predicting no change", "least_change_taken_as_resolved": "7%"}, "dielectric constant κ": {"bar": "missed, with an error in a change of 37% (45% among films), against a bar of 15% and 90% for predicting no change", "least_change_taken_as_resolved": "45%"}, "Tauc gap": {"bar": "missed, with an error in a change of 23%, against a bar of 9% and 39% for predicting no change", "least_change_taken_as_resolved": "26%"}, "mean bond length": {"bar": "missed, with an error in a change of 2.7% among films, against a bar of 2% and 22% for predicting no change", "least_change_taken_as_resolved": "4%"}, "mean coordination number": {"bar": "missed, with an error in a change of 13% (15% among films), against a bar of 10% and 69% for predicting no change", "least_change_taken_as_resolved": "17%"}}}, "density_g_per_cm3": {"mean": 3.074, "standard_error": 0.036, "cells": 6}, "youngs_modulus_gpa": {"mean": 65.561, "standard_error": 2.134, "cells": 6}, "refractive_index": {"mean": 1.584, "standard_error": 0.011, "cells": 4}, "static_dielectric_constant": {"mean": 6.208, "standard_error": 0.152, "cells": 4}, "tauc_gap_ev": {"mean": 4.957, "standard_error": 0.099, "cells": 4}, "mean_coordination": {"mean": 4.188, "standard_error": 0.015, "cells": 6}, "mean_bond_length_angstrom": {"mean": 1.809, "standard_error": 0.001, "cells": 6}, "formation_energy_ev_per_atom": {"mean": -2.704, "standard_error": 0.005, "cells": 6}, "reuss_lower_bound_on_youngs_modulus_gpa": 53.951, "neighbours": {"O": {"Si": {"number": 1.617, "median_distance_angstrom": 1.623}, "Sr": {"number": 0.241, "median_distance_angstrom": 2.62}, "Zn": {"number": 0.646, "median_distance_angstrom": 1.973}}, "Si": {"O": {"number": 4.02, "median_distance_angstrom": 1.623}}, "Sr": {"O": {"number": 6.923, "median_distance_angstrom": 2.62}}, "Zn": {"O": {"number": 4.017, "median_distance_angstrom": 1.973}}}, "spectrum": {"note": "Near and below the gap it includes the defect states that so fast a quench leaves.", "photon_energy_ev": [4.0, 4.5, 5.0, 5.5, 6.0, 6.5, 7.0, 7.5, 8.0], "epsilon_2": [0.0, 0.0, 0.002, 0.044, 0.149, 0.218, 0.346, 0.474, 0.589]}, "notes_on_the_results": {"remarks": ["HSE06's highest filled and lowest empty levels at Γ, which may be a defect's, lie 4.75, 5.33, 5.33, 5.21 eV apart in the cells. It puts the six levels on each side of the gap 1.31 eV further apart, on average, than r²SCAN does.", "Tauc's line is fitted to the cells' mean r²SCAN spectrum of independent electrons, raised by that much, where α is 30,000 to 200,000 cm⁻¹. α first reaches 10,000 cm⁻¹ at 5.65 eV and 100,000 cm⁻¹ at 7.50 eV.", "The cells' own indices are 1.610, 1.581, 1.558, 1.585, and those cells' mean density is 3.090 g/cm³."]}, "run_times": ["melt and quench on the learned potential PET-MAD-S 1.6 (with VASP's single points, to correct its pressure), 6 runs (99 to 101 atoms): 4,803 to 6,194 s each on 4 vCPUs (Intel Xeon).", "r²SCAN+rVV10 relaxation in VASP, 6 runs (99 to 101 atoms): 1,002 to 2,477 s each on 16 vCPUs (AMD EPYC).", "r²SCAN response to a field in VASP, 4 runs (99 to 101 atoms): 720 to 2,359 s each on 16 vCPUs (AMD EPYC, Intel Xeon).", "r²SCAN+rVV10 force constants in VASP, 4 runs (99 to 101 atoms): 851 to 1,544 s each on 16 vCPUs (AMD EPYC).", "r²SCAN+rVV10 elastic constants in VASP, 6 runs (99 to 101 atoms): 1,642 to 2,959 s each on 16 vCPUs (AMD EPYC, Intel Xeon).", "HSE06 levels in VASP, 4 runs (99 to 101 atoms): 145 to 303 s each on 16 vCPUs (AMD EPYC, Intel Xeon).", "r²SCAN optical spectrum in VASP, 4 runs (99 to 101 atoms): 713 to 978 s each on 16 vCPUs (AMD EPYC).", "r²SCAN response to a field in VASP (again, by damped steps, as the Born charges had missed their sum rule), 2 runs (99 atoms): 2,012 to 2,390 s each on 16 vCPUs (AMD EPYC, Intel Xeon)."]}